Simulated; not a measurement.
{"formula": "CeSeS", "space_group": "Immm", "property": "band gap", "method": {"name": "HSE06, without phonons or spin–orbit coupling", "program": "dft", "known_error": "In our tests HSE06 left no gap in two magnets that are measured to have one of about 1 eV or more."}, "notes": ["The calculation keeps the crystal's symmetry, so it could miss a gap that needs orbitals or charges to order, or atoms to pair.", "The remaining notes are on the crystal's structure and ground state.", "r²SCAN leaves the 4f electron of trivalent Ce at the Fermi level, which can make an insulator a metal. A partly filled 4f shell has several states in r²SCAN, and a calculation can end in one that is up to 0.1 eV per atom above the lowest.", "r²SCAN can give a metal moments that are too large, or that the real one lacks, and can choose the wrong order."], "caution": "Some of these results are doubtful; see the notes after them.", "values": {"band_gap_eV": 0.0, "sizes_of_the_largest_moments_within_atomic_spheres_μB": {"Ce": 0.91}}, "structure": {"cell": {"a": 4.155, "b": 5.422, "c": 13.418}, "sites": [["Ce", "4i", 0, 0, 0.3529], ["Se", "4g", 0, 0.251, 0], ["S", "4j", 0.5, 0, 0.2151]], "relaxed_in": "r²SCAN", "starting_structure": "a calculated one from the Alexandria database"}, "ground_state": {"method": "r²SCAN", "program": "dft", "energy_above_hull_meV_per_atom": 0, "band_gap_eV": 0.0, "magnetic_order": "ferromagnetic", "kind_of_order_is_decided_in_this_method": false}, "notes_on_the_results": {"notes": ["Neither spin has a gap at the Fermi level in HSE06.", "HSE06's state is the lower of two that were found with the d or f orbitals filled differently, by 25 meV per atom.", "The remaining notes are on the crystal's structure and ground state.", "Learned potentials relaxed some other structures of this formula and put them higher, and DFT didn't calculate them, so one may still be lower.", "The magnetic order is undecided, since the lowest states are too close to rank with confidence.", "A distortion to a lower symmetry shifts atoms by up to 0.01 Å, which is averaged out in the structure that is given."]}, "run_times": {"this_property": ["HSE06 single point with band energies, 2 runs (6 atoms, 105 k-points, bands at 13 k-points, spin-polarised): 11 to 17 min each on 16 vCPUs (Intel Xeon).", "PBEsol+U single point, 2 runs (6 atoms, 24 k-points, spin-polarised): 6 to 37 s each on 4 vCPUs (AMD EPYC).", "PBEsol+U search for the lowest filling of the orbitals (6 atoms, 24 k-points, spin-polarised, light settings): 11 s on 4 vCPUs (AMD EPYC).", "Together these used 7.5 vCPU-hours."]}}